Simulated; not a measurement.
{"formula": "CuPdSbSe3", "space_group": "P2_12_12_1", "property": "Mössbauer parameters", "of": {"nucleus": "121Sb"}, "method": {"name": "r²SCAN", "program": "dft", "known_error": "In our tests its isomer shifts missed 16 measured ones by 0.5 mm/s on average, and its quadrupole couplings missed 83 measured ones of various elements, three of them Sb's, by 10% in the median."}, "notes": ["The parameters are for atoms at rest. Velocities are for the γ ray of 37.13 keV. The coupling is eQVzz, for the ground level's tabulated quadrupole moment Q of −543 mb (Stone, IAEA, INDC(NDS)-0833, 2021).", "The isomer shift is against InSb, from the density at the nucleus by a straight line that is fitted to the measured shifts of 16 sites. In our tests that line put InSb itself at +0.47 mm/s, and not at zero. How well it ranks similar crystals hasn't been tested.", "Spin–orbit coupling is left out, which can move the gradients at and beside Sb. In our tests it moved some heavy elements' by next to nothing, and Bi's in Bi₂Se₃ by over half.", "The remaining notes are on the crystal's structure and ground state.", "r²SCAN puts Cu's and Ag's filled d levels too high, so such a compound's gap is typically 0.6 to 1.1 eV too narrow, and can close."], "structure": {"cell": {"a": 5.195, "b": 7.931, "c": 13.363}, "sites": [["Cu", "4a", 0.0316, 0.1141, 0.4377], ["Pd", "4a", 0.009, 0.6344, 0.7503], ["Sb", "4a", 0.0531, 0.1247, 0.1314], ["Se", "4a", 0.2192, 0.1339, 0.9138], ["Se", "4a", 0.2316, 0.6303, 0.9155], ["Se", "4a", 0.2504, 0.6183, 0.2039]], "relaxed_in": "r²SCAN", "starting_structure": "a calculated one from the Open Quantum Materials Database"}, "values": {"sites": {"Sb": {"isomer_shift_mm_per_s": -4.86, "quadrupole_coupling_mm_per_s": 8.82, "Vzz_1e21_V_per_m2": -20.1, "asymmetry": 0.38, "Vzz_axis": "along a"}}}, "ground_state": {"method": "r²SCAN", "program": "dft", "energy_above_hull_meV_per_atom": 0, "magnetic_order": "none"}, "notes_on_the_results": {"notes": ["By Löwdin's projections, Sb's valence shell holds 1.85 s and 2.59 p electrons, of which the p orbital along the axis of Vzz holds 0.99 electrons, and the two across it 0.80 each on average. These counts move charge from anions to cations, so they compare only between sites with like neighbours, and to about 0.03 electron. In our tests an imbalance of under 0.2 electron followed the gradient poorly. In a few test crystals an s electron was worth about −19 mm/s of shift, and a p electron +1."]}, "run_times": {"this_property": ["r²SCAN single point with electric field gradients (24 atoms, 105 k-points): 35 s on 16 vCPUs (AMD EPYC).", "r²SCAN single point (24 atoms, 105 k-points): 69 s on 16 vCPUs (Intel Xeon).", "Together these used 28 vCPU-minutes."]}}